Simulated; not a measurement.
{"formula": "La2PtZn4Ga3", "space_group": "P-4m2", "property": "orbital make-up of the electronic states", "method": {"name": "r²SCAN, with Löwdin's projections of the states", "program": "our DFT code", "known_error": "In our tests on 61 crystals, our DFT code and VASP agreed within 0.05 eV on a centre and 1 point on a share nine times in ten, but another choice of orbitals often changes a share by 10 to 60% of itself, and typically moves a centre by 0.1 eV, or by 0.3 for an early metal's d and 0.7 for a metal's p."}, "notes": ["Our DFT code projects the states on free atoms' orbitals, made orthogonal by Löwdin's method, and our own script averages over energy, so counts and shares are approximate.", "A shell's centre is the mean energy of the middle 80% of its filled states, over all its element's atoms, and its marks are the means around their 10% and 90% points. Its count includes its share of the bonds, so a formally empty shell has one too.", "In our tests against measurement (in arXiv:1505.05245 and arXiv:2007.11150), r²SCAN put the d states of Zn and Cd 1.6 to 3.2 eV too high.", "Energies are from the Fermi level, and states are counted down to −12 eV, or −17 for La 5d, Zn 3d, Ga 4s and Ga 4p. A shell may have gaps between its marks, so its centre is a mean and needn't be a level. Weight in a distant band can pull a mark far out, and the centre too.", "Densities of states are of both spins, and are converged to about 5%, except beside narrow peaks and in dips. Those at the Fermi level are averaged over about 0.1 eV, so beside a steep edge they take in its tail.", "The rest of the states lies in shells that aren't named, such as most elements' outer s, or in no orbital, as between the atoms. Most metals' empty p shells aren't projected on, so their neighbours' counts and shares take in part of that weight.", "The d shell of La is wide enough to take in part of the neighbours' states, so its weight in the filled states and at the Fermi level can be too high.", "The f shell of La is empty in the free atom, so its count is mixed in from other states, and its weight in the filled states and at the Fermi level depends much on the projection.", "These states are calculated without spin–orbit coupling, which would split Pt 5d."], "values": {"filled_shells": {"La 5d": {"electrons_per_atom": 2.4, "centre_eV": -2.35, "lower_mark_eV": -6.9, "upper_mark_eV": -0.3}, "La 4f": {"electrons_per_atom": 0.2, "centre_eV": -1.65, "lower_mark_eV": -4.9, "upper_mark_eV": -0.2}, "Pt 5d": {"electrons_per_atom": 9.2, "centre_eV": -3.13, "lower_mark_eV": -5.0, "upper_mark_eV": -1.6}, "Zn 3d": {"electrons_per_atom": 9.9, "centre_eV": -7.44, "lower_mark_eV": -7.8, "upper_mark_eV": -7.1}, "Ga 4s": {"electrons_per_atom": 1.4, "centre_eV": -6.51, "lower_mark_eV": -8.7, "upper_mark_eV": -2.3}, "Ga 4p": {"electrons_per_atom": 2.9, "centre_eV": -2.48, "lower_mark_eV": -6.4, "upper_mark_eV": -0.5}}, "states_at_the_fermi_level_per_eV_per_atom": 0.53, "mean_states_per_eV_per_atom_in_ranges_from_the_fermi_level": {"−1.5 to 0 eV": 0.52, "−0.3 to 0 eV": 0.42, "0 to 0.3 eV": 0.44, "0 to 1.5 eV": 0.35}, "shares_at_the_fermi_level_percent": {"La 5d": 40, "Ga 4p": 26, "Pt 5d": 6, "La 4f": 4, "Ga 4s": 2, "Zn 3d": 1, "the rest": 21}, "states_at_the_fermi_level_per_eV_per_atom_of_its_element": {"La 5d": 1.06, "La 4f": 0.099, "Pt 5d": 0.3, "Zn 3d": 0.016, "Ga 4s": 0.034, "Ga 4p": 0.46}}, "structure": {"cell": {"a": 4.345, "c": 10.304}, "sites": [["La", "2g", 0, 0.5, 0.2464], ["Pt", "1a", 0, 0, 0], ["Zn", "1c", 0.5, 0.5, 0.5], ["Zn", "1d", 0, 0, 0.5], ["Zn", "2g", 0, 0.5, 0.872], ["Ga", "1b", 0.5, 0.5, 0], ["Ga", "2g", 0, 0.5, 0.6323]], "relaxed_in": "r²SCAN", "starting_structure": "a calculated one from the Alexandria database"}, "ground_state": {"method": "r²SCAN", "program": "our DFT code", "energy_above_hull_meV_per_atom": 58, "magnetic_order": "none"}, "notes_on_the_results": {"notes": ["Within 1.5 eV of the Fermi level the density of states, per eV and atom and averaged over about 0.1 eV, is highest (0.63) at −1.30 eV. It stays above half of that from −2.18 to +0.97 eV, which reaches beyond those 1.5 eV. Within 1.5 eV of the Fermi level it is lowest (0.15) at the upper end of that range."]}, "run_times": {"this_property": ["Our DFT code, r²SCAN single point with density of states (10 atoms, 256 k-points, 1,575-point k-mesh for the density of states): 33 s on 16 vCPUs (AMD EPYC)."]}}